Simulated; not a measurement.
{"formula": "KAlO2", "space_group": "Pbca", "property": "refractive index and optical absorption", "method": {"name": "r²SCAN by independent particles, moved to HSE06's gap, without excitons, local fields, phonons or spin–orbit coupling", "program": "dft", "known_error": "In our tests on 54 crystals with direct gaps over 1.2 eV, it missed the refractive index measured below the gap by 3% on average, while Abbe numbers were about a quarter too high, and absorption near the edge was often only half the measured."}, "notes": ["The remaining notes are on the crystal's structure and ground state.", "The gap in r²SCAN is typically 20 to 30% too narrow, by our tests."], "structure": {"cell": {"a": 5.418, "b": 10.884, "c": 15.468}, "sites": [["K", "8c", 0.2018, 0.2386, 0.1851], ["K", "8c", 0.246, 0.0101, 0.562], ["Al", "8c", 0.2179, 0.2378, 0.4364], ["Al", "8c", 0.2437, 0.0076, 0.8115], ["O", "8c", 0.0508, 0.5162, 0.2216], ["O", "8c", 0.073, 0.7132, 0.0163], ["O", "8c", 0.1747, 0.5968, 0.3949], ["O", "8c", 0.1965, 0.1576, 0.8504]], "relaxed_in": "r²SCAN", "starting_structure": "a measured one from the Crystallography Open Database"}, "values": {"refractive_index_at_long_wavelengths": 1.59, "electronic_permittivity": 2.53, "refractive_index_at_589_nm": 1.6, "birefringence_at_long_wavelengths": 0.0, "birefringence_at_589_nm": 0.0, "abbe_number": 63, "onset_of_direct_absorption_at_1_per_μm_eV": 6.77, "onset_above_band_gap_eV": 0.9, "onset_of_direct_absorption_at_10_per_μm_eV": 7.33, "direct_absorption_at_589_nm_per_μm": 0, "efficiency_of_an_ideal_solar_cell_0.5_μm_thick_by_direct_absorption_percent": 0.0}, "measured": ["Measured: refractive index 1.603 (at 589 nm)."], "ground_state": {"method": "r²SCAN", "program": "dft", "energy_above_hull_meV_per_atom": 0, "magnetic_order": "none"}, "notes_on_the_results": {"notes": ["Every transition is moved up by 0.95 eV, which makes the least direct gap 5.87 eV, as in HSE06. That is also its band gap.", "The transition across r²SCAN's least direct gap, at Γ, is forbidden or nearly so: its Kane energy 2|p|²/m is under 0.01 eV. The first transition at that point whose mean Kane energy is 1 eV or more lies 0.91 eV higher.", "Direct absorption that is under 1 per μm, but can still matter in a thick piece, begins at the least direct gap of 5.87 eV.", "The polarisations' onsets lie close together: their spread, from where one reaches 1 per μm to where all do, is 0.03 eV.", "Up to 13 eV, the mean ε₂, smoothed by 0.1 eV, has a peak of 2.8 at 9.2 eV.", "The onsets share the error of HSE06's gap. In our tests on crystals other than halides to which it gave 4 to 6 eV, HSE06 missed 14 measured band gaps by 0.4 eV on average, nearly always too narrow, and 28 edges of absorption by as much, either way."]}, "run_times": {"this_property": ["HSE06 single point with band energies (64 atoms, 6 k-points, bands at 7 k-points): 51 s on 32 vCPUs (AMD EPYC).", "r²SCAN single point with independent-particle optics (64 atoms, 24 k-points, 12-point k-mesh for the optics, 385 bands, k·p interpolation between the k-points): 85 s on 16 vCPUs (AMD EPYC).", "r²SCAN single point with independent-particle optics (64 atoms, 24 k-points, 1 k-point for the optics, 121 empty bands): 42 s on 16 vCPUs (AMD EPYC).", "Together these used 61 vCPU-minutes."]}}